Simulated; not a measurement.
{"formula": "AlP", "crystal": "AlP", "space_group": "F-43m", "property": "how much a point defect lowers the lattice thermal conductivity", "of": {"defect": "Na on Al's site", "site": "4a (0, 0, 0)", "charge": -2, "unpaired_electrons": 0, "guest's_distance_from_that_site_in_r²SCAN_Å": 0.01, "masses_amu": {"Na": 23.0, "Al": 27.0}, "1e20_per_cm3_as_percent_of_the_atoms": 0.2}, "series": ["Defects on Al's site in AlP, at a charge of −2, as scatterers of heat", "Na on Al's site in AlP, at each charge, as a scatterer of heat", "Na on Al's site in different crystals, at a charge of −2, as a scatterer of heat"], "method": {"programs": "VASP 6.6.1 for the forces, phono3py 4.13 for three-phonon scattering and the Boltzmann equation, FourPhonon 1.3 for four-phonon scattering, and our own scripts for the sum over the three lowest branches, isotope scattering (by Tamura's formula), relaxations, force constants and T-matrix", "steps": ["The defect's spin and starting structure were taken from a separate search of ours in VASP, among several structures. By that search's energies in r²SCAN, set against HSE06's band edges, this is its stable charge for Fermi levels from 1.46 to 2.28 eV above the valence-band top, in a gap of 2.28 eV.", "It was relaxed in r²SCAN in supercells of 64 and 216 sites, and from r²SCAN's structure in HSE06 and in PBEsol in 64, each at that method's own lattice constants, in a uniform background charge. Since one k-point can distort a defect in the small supercell, r²SCAN relaxed it there with 4 symmetric ones, and the force that one alone then leaves was taken out of the other two methods' relaxations. Its distances and stretching constants are given for the large supercell in r²SCAN, and for the small one in the other two.", "In each of those, force constants were calculated for the guest and its first neighbours, and for any far-moved or spin-bearing atoms and their neighbours, by moves of ±0.02 Å, with symmetry used for equivalent atoms. In r²SCAN's small supercell that was done for the nearest 17 atoms, out to about the second neighbours, and every method takes the outer ones' part from there. HSE06 and PBEsol take the change from the small supercell to the large one from r²SCAN. Further out, to about 11 Å, the change in the force constants comes from the defect's strain and the pure crystal's third-order constants.", "Each phonon's rate of scattering is the T-matrix's, which holds to all orders for one defect in an endless crystal (after Mingo and others, 2010). It's averaged over the defect's orientations, multiplied by the concentration, and added to the phonon's other rates. A rate that is given for a frequency is a weighted mean over the phonons within about 12% of it, each scaled to it as the fourth power (or within about 20% and as the square, for the pure crystal's). So near a sharp resonance it can be far from the rate at that very frequency. Mass and bonds interfere, so their separate parts don't add up to the whole. A resonance here is a frequency at which one scattering channel's phase shift rises through an odd multiple of π/2, where that channel scatters as strongly as it can. It may be sharp or very broad, and is counted only if the shift goes on by at least 0.1π before it falls back. The shifts are found with the crystal's spectrum smoothed over about 0.2% of its highest frequency, so a resonance that needs a sharper feature of that spectrum, such as a flat band's edge, isn't counted. In 200 tests on coarser grids of frequencies and wavevectors, 96% gave the same result within 3%. In the others the lowest resonance moved by up to 60%, or was found on only one grid.", "The pure crystal was relaxed in each method, at 0 K and with no thermal expansion. HSE06's was relaxed in r²SCAN with the hybrid's change in the forces and stress added, as found in a supercell of 64 atoms.", "Its harmonic force constants come from moving each atom by ±0.02 Å, in r²SCAN in a supercell of 216 atoms. HSE06's and PBEsol's are those, plus the method's own difference from r²SCAN in 64 atoms. Each supercell has one k-point, away from Γ, and a cutoff of 420 eV. The dipoles' long-range part has VASP's Born charges in PBEsol, and the electronic permittivity in r²SCAN from our DFT code. It's multiplied by 1.00 in HSE06 and 0.90 in PBEsol, as fitted to their distant force constants.", "Its third- and fourth-order constants were fitted to the forces in small, randomly shaken supercells, in r²SCAN and in PBEsol. HSE06 has no fit of its own. It takes r²SCAN's, with the third order multiplied by 1.00, the ratio of the two methods' cubic forces in one shaken supercell.", "The conductivity is the lattice's alone, with three-phonon, four-phonon and natural isotope scattering, and is a mean over directions unless one is named. Relaxation times were summed over a mesh of 29,791 wavevectors, except in the three lowest branches, which our own script summed over 6,000 distinct ones that crowd towards Γ. There the three- and four-phonon rates are interpolated, with the three-phonon ones near Γ calculated on meshes two and four times as fine. For longer waves than were calculated, both are taken to fall as the square of the frequency. What the full solution of the Boltzmann equation adds to the relaxation times' result was taken from a mesh of 9,261 wavevectors, and the tunnelling between branches was added."], "known_error": "This method missed our pass mark against measurements at 300 K. For 11 impurities that give few free carriers, r²SCAN's added thermal resistivity is typically off by a factor of 1.6, either way, where the mark was 1.5. The worst three are off by 2.5 to 3, and the conductivity itself typically by 22%. Of 21 pairs of their samples that differ clearly, 15 are in the right order. A twelfth impurity gave no result. It's much worse for dopants that give free carriers. For five in Si, 3C-SiC and GaN, the measured added resistivity is typically four times r²SCAN's, and can be far more, probably because the carriers' own scattering is left out. So these values aren't those of a crystal with that many free carriers. The change in the force constants is cut off beyond the nearest atoms, in every method alike. Against r²SCAN's own forces for a frozen sound wave, on ten dopants, that put the bonds' part of the scattering off by about 10% in the middle of the acoustic band, and by a typical factor of 1.5 (2.7 at worst) at the lowest frequencies tested, either way. Against published calculations of 12 defects, r²SCAN's added resistivity is within 40% for nine. For three shallow dopants it's about two to four times smaller than theirs, which we haven't explained."}, "results": {"r²SCAN": {"mean_conductivity_at_300_K_without_free_carriers_W_per_m_K": {"pure": 107, "1e17 per cm³": 107, "1e18 per cm³": 104, "1e19 per cm³": 88.1, "1e20 per cm³": 47.8, "1e21 per cm³": 17.9}, "defects_per_cm3_that_lower_it_by": {"a tenth": 4.3e+18, "half": 7.3e+19}, "with_1e20_defects_per_cm3": {"fall_at_300_K_percent": 55, "added_thermal_resistivity_at_300_K_m_K_per_kW": 12, "conductivity_at_300_K_with_part_of_the_scattering_W_per_m_K": {"the change of mass alone": 106, "the change of the bonds alone": 47.0}, "other_conductivities_W_per_m_K": {"at 200 K": {"pure": 195, "with_defects": 67.8}, "at 400 K": {"pure": 73.8, "with_defects": 38.1}, "at 600 K": {"pure": 44.3, "with_defects": 27.3}, "with boundaries that limit free paths to 20 nm, at 300 K": {"pure": 14.5, "with_defects": 10.2}, "with boundaries that limit free paths to 100 nm, at 300 K": {"pure": 37.5, "with_defects": 19.3}, "with boundaries that limit free paths to 1000 nm, at 300 K": {"pure": 76.3, "with_defects": 31.3}}, "below_which_half_of_the_heat_is_carried_by_relaxation_times_at_300_K": {"frequency_THz": {"pure": 3.4}, "free_path_nm": {"pure": 190}}, "mean_scattering_rates_of_phonons_at_300_K_per_ns": {"1 THz": {"by_the_defects": 0.29, "by_their_mass_alone": 0.00073, "by_their_bonds_alone": 0.29, "in_the_pure_crystal": 2.7}, "1.5 THz": {"by_the_defects": 1.8, "by_their_mass_alone": 0.004, "by_their_bonds_alone": 2.0, "in_the_pure_crystal": 5.5}, "2 THz": {"by_the_defects": 13, "by_their_mass_alone": 0.015, "by_their_bonds_alone": 16, "in_the_pure_crystal": 6.9}, "3 THz": {"by_the_defects": 120, "by_their_mass_alone": 0.12, "by_their_bonds_alone": 100, "in_the_pure_crystal": 25}, "4 THz": {"by_the_defects": 120, "by_their_mass_alone": 0.69, "by_their_bonds_alone": 120, "in_the_pure_crystal": 40}, "6 THz": {"by_the_defects": 92, "by_their_mass_alone": 1.6, "by_their_bonds_alone": 93, "in_the_pure_crystal": 56}}}, "lowest_resonance": {"frequency_THz": 2.6}, "the_guest's_neighbours": [{"to": "4 P", "distance_Å": 2.59, "stretching_constant_eV_per_Å2": 3.9}], "Al's_neighbours_in_the_pure_crystal": [{"to": "4 P", "distance_Å": 2.37, "stretching_constant_eV_per_Å2": 6.3}], "principal_stiffnesses_against_moving_that_atom_alone_eV_per_Å2": {"Na": [5.3, 5.3, 5.3], "Al in the pure crystal": [11.3, 11.3, 11.3]}}, "HSE06": {"mean_conductivity_at_300_K_without_free_carriers_W_per_m_K": {"pure": 107, "1e17 per cm³": 107, "1e18 per cm³": 103, "1e19 per cm³": 86.8, "1e20 per cm³": 47.2, "1e21 per cm³": 17.7}, "defects_per_cm3_that_lower_it_by": {"a tenth": 3.9e+18, "half": 7.1e+19}, "with_1e20_defects_per_cm3": {"fall_at_300_K_percent": 56, "added_thermal_resistivity_at_300_K_m_K_per_kW": 12, "conductivity_at_300_K_with_part_of_the_scattering_W_per_m_K": {"the change of mass alone": 105, "the change of the bonds alone": 46.5}, "other_conductivities_W_per_m_K": {"at 200 K": {"pure": 194, "with_defects": 66.9}, "at 400 K": {"pure": 73.2, "with_defects": 37.5}, "at 600 K": {"pure": 44.3, "with_defects": 27.0}, "with boundaries that limit free paths to 20 nm, at 300 K": {"pure": 14.3, "with_defects": 10.1}, "with boundaries that limit free paths to 100 nm, at 300 K": {"pure": 36.7, "with_defects": 19.0}, "with boundaries that limit free paths to 1000 nm, at 300 K": {"pure": 75.0, "with_defects": 30.6}}, "below_which_half_of_the_heat_is_carried_by_relaxation_times_at_300_K": {"frequency_THz": {"pure": 3.2}, "free_path_nm": {"pure": 220}}, "mean_scattering_rates_of_phonons_at_300_K_per_ns": {"1 THz": {"by_the_defects": 0.31, "by_their_mass_alone": 0.00074, "by_their_bonds_alone": 0.31, "in_the_pure_crystal": 2.7}, "1.5 THz": {"by_the_defects": 2.0, "by_their_mass_alone": 0.0041, "by_their_bonds_alone": 2.2, "in_the_pure_crystal": 5.5}, "2 THz": {"by_the_defects": 16, "by_their_mass_alone": 0.015, "by_their_bonds_alone": 22, "in_the_pure_crystal": 6.8}, "3 THz": {"by_the_defects": 100, "by_their_mass_alone": 0.13, "by_their_bonds_alone": 89, "in_the_pure_crystal": 24}, "4 THz": {"by_the_defects": 120, "by_their_mass_alone": 0.73, "by_their_bonds_alone": 120, "in_the_pure_crystal": 42}, "6 THz": {"by_the_defects": 92, "by_their_mass_alone": 1.7, "by_their_bonds_alone": 94, "in_the_pure_crystal": 55}}}, "lowest_resonance": {"frequency_THz": 2.5}, "the_guest's_neighbours": [{"to": "4 P", "distance_Å": 2.57, "stretching_constant_eV_per_Å2": 4.1}], "Al's_neighbours_in_the_pure_crystal": [{"to": "4 P", "distance_Å": 2.37, "stretching_constant_eV_per_Å2": 6.5}], "principal_stiffnesses_against_moving_that_atom_alone_eV_per_Å2": {"Na": [5.1, 5.1, 5.3], "Al in the pure crystal": [11.4, 11.4, 11.4]}}, "PBEsol": {"mean_conductivity_at_300_K_without_free_carriers_W_per_m_K": {"pure": 84.3, "1e17 per cm³": 83.9, "1e18 per cm³": 81.1, "1e19 per cm³": 68.4, "1e20 per cm³": 39.5, "1e21 per cm³": 15.3}, "defects_per_cm3_that_lower_it_by": {"a tenth": 3.6e+18, "half": 8.3e+19}, "with_1e20_defects_per_cm3": {"fall_at_300_K_percent": 53, "added_thermal_resistivity_at_300_K_m_K_per_kW": 13, "conductivity_at_300_K_with_part_of_the_scattering_W_per_m_K": {"the change of mass alone": 83.5, "the change of the bonds alone": 39.0}, "other_conductivities_W_per_m_K": {"at 200 K": {"pure": 153, "with_defects": 56.5}, "at 400 K": {"pure": 57.6, "with_defects": 31.0}, "at 600 K": {"pure": 34.6, "with_defects": 21.8}, "with boundaries that limit free paths to 20 nm, at 300 K": {"pure": 12.0, "with_defects": 8.75}, "with boundaries that limit free paths to 100 nm, at 300 K": {"pure": 28.6, "with_defects": 16.1}, "with boundaries that limit free paths to 1000 nm, at 300 K": {"pure": 57.2, "with_defects": 25.3}}, "below_which_half_of_the_heat_is_carried_by_relaxation_times_at_300_K": {"frequency_THz": {"pure": 2.6}, "free_path_nm": {"pure": 310}}, "mean_scattering_rates_of_phonons_at_300_K_per_ns": {"1 THz": {"by_the_defects": 0.49, "by_their_mass_alone": 0.00092, "by_their_bonds_alone": 0.51, "in_the_pure_crystal": 3.0}, "1.5 THz": {"by_the_defects": 4.4, "by_their_mass_alone": 0.0053, "by_their_bonds_alone": 5.1, "in_the_pure_crystal": 6.0}, "2 THz": {"by_the_defects": 230, "by_their_mass_alone": 0.02, "by_their_bonds_alone": 310, "in_the_pure_crystal": 7.8}, "3 THz": {"by_the_defects": 100, "by_their_mass_alone": 0.22, "by_their_bonds_alone": 100, "in_the_pure_crystal": 37}, "4 THz": {"by_the_defects": 99, "by_their_mass_alone": 1.2, "by_their_bonds_alone": 99, "in_the_pure_crystal": 71}, "6 THz": {"by_the_defects": 82, "by_their_mass_alone": 1.8, "by_their_bonds_alone": 83, "in_the_pure_crystal": 87}}}, "lowest_resonance": {"frequency_THz": 2.1}, "the_guest's_neighbours": [{"to": "4 P", "distance_Å": 2.57, "stretching_constant_eV_per_Å2": 4.0}], "Al's_neighbours_in_the_pure_crystal": [{"to": "4 P", "distance_Å": 2.37, "stretching_constant_eV_per_Å2": 6.3}], "principal_stiffnesses_against_moving_that_atom_alone_eV_per_Å2": {"Na": [4.9, 4.9, 5.1], "Al in the pure crystal": [10.8, 10.8, 10.8]}}}, "agreement": "At 300 K, 1e20 of these defects per cm³ lower the mean conductivity by 55% in r²SCAN, 56% in HSE06 and 53% in PBEsol. So the methods agree closely on the added resistivity, whose largest value is 1.16 times the smallest. Beside that of the Al that it replaces, the guest's mean stiffness is 53% lower in r²SCAN, 54% lower in HSE06 and 54% lower in PBEsol. In every method the change of the bonds alone scatters more than that of mass. The lowest resonance is at 2.6 THz in r²SCAN, 2.5 THz in HSE06 and 2.1 THz in PBEsol.", "structure": {"host": {"cell_in_Å": {"r²SCAN": {"a": 5.473}, "HSE06": {"a": 5.47}, "PBEsol": {"a": 5.471}}, "sites_in_r²SCAN": [["Al", "4a", 0.0, 0.0, 0.0], ["P", "4c", 0.25, 0.25, 0.25]], "starting_structure": "a measured one from the Crystallography Open Database"}, "the_guest's_place_in_r²SCAN_as_fractions_of_the_cell": [0.001, 0.001, 0.999], "nearby_atoms_in_r²SCAN_in_Å_from_the_guest_with_x_along_a_and_y_in_the_plane_of_a_and_b": [["Na", 0.0, 0.0, 0.0], ["P", 1.49, 1.49, 1.5], ["P", -1.5, -1.5, 1.5], ["P", -1.5, 1.49, -1.49], ["P", 1.49, -1.5, -1.49], ["Al", 2.74, 2.74, 0.05], ["Al", -0.05, 2.74, -2.74], ["Al", 2.74, -0.05, -2.74], ["Al", -2.75, -2.75, 0.05], ["Al", -2.75, 0.04, -2.74], ["Al", 2.74, 0.04, 2.75], ["Al", -0.05, -2.75, 2.75], ["Al", 2.74, -2.75, -0.04], ["Al", 0.04, -2.75, -2.74], ["Al", -2.75, 2.74, -0.04], ["Al", -2.75, -0.05, 2.75], ["Al", 0.04, 2.74, 2.75]]}, "notes": {"on all the methods": ["These values are for this defect alone, spread at random, with no clusters or precipitates. The higher concentrations may be far more than the crystal can dissolve.", "A charged defect comes with free carriers or with other defects that balance its charge, and their own scattering is left out, as is any heat that carriers conduct. For a shallow dopant, the free carriers can scatter more than the dopant does.", "The charge's pull on the ions is included only within the supercell. In 16 tests in r²SCAN, carrying it on to 11 Å by Coulomb's law typically raised the added resistivity by about 10% (from −4 to +21%), so it's probably a little low here, unless other charges screen that pull. The rates at the lowest frequencies typically rose by half, and at most nearly threefold, while some others fell. In 56 more tests it moved the lowest resonance by over 10% in about a tenth, and at most by a factor of two.", "In r²SCAN the defect has less symmetry in the small supercell than in the large one. So where HSE06 and PBEsol split neighbours or stiffnesses that are alike in r²SCAN, that's probably their small supercell's doing.", "Spin–orbit coupling is left out.", "In r²SCAN, the added resistivity at 1e20 per cm³ changes by 0.15% without the finest mesh of wavevectors, by relaxation times, and by 7.2% if the second neighbours' own force constants come from the strain alone.", "The pure crystal's own force constants and scattering rates were calculated once beforehand, in 86 core-hours, which the runs below leave out.", "VASP prints its BRMIX warning once in a charged cell's first, rough run, since that starts from neutral atoms' density. That one is harmless."], "on r²SCAN": ["Left free, it lost some of the symmetry of r²SCAN's structure in the small supercell, but gained under 1 meV by that. The single k-point lacks that symmetry too and is the likely cause, so it was relaxed again with the symmetry held, and that is the structure used."], "on HSE06": ["Left free, it lost some of the symmetry of r²SCAN's structure in the small supercell, but gained under 1 meV by that. The single k-point lacks that symmetry too and is the likely cause, so it was relaxed again with the symmetry held, and that is the structure used."], "on PBEsol": ["Left free, it lost some of the symmetry of r²SCAN's structure in the small supercell, but gained under 1 meV by that. The single k-point lacks that symmetry too and is the likely cause, so it was relaxed again with the symmetry held, and that is the structure used."]}, "run_times": ["r²SCAN relaxation in VASP, 5 runs (64 to 216 atoms): 421 to 1,582 s each on 32 vCPUs (AMD EPYC, Intel Xeon).", "r²SCAN relaxation in VASP (64 atoms): 126 s on 16 vCPUs (AMD EPYC).", "r²SCAN force constants in VASP (64 atoms): 846 s on 16 vCPUs (Intel Xeon).", "the change in the force constants, and the supercell's stability, 4 runs: 2 s each on 4 vCPUs (AMD EPYC, Intel Xeon).", "r²SCAN force constants in VASP, 2 runs (216 atoms): 1,169 to 1,506 s each on 32 vCPUs (AMD EPYC, Intel Xeon).", "the T-matrix, and the Boltzmann equation in phono3py, 3 runs: 411 to 477 s each on 16 vCPUs (AMD EPYC).", "the scattering's phase shifts, for any resonances, 3 runs: 101 to 112 s each on 16 vCPUs (AMD EPYC).", "HSE06 relaxation in VASP, 2 runs (64 atoms): 228 to 410 s each on 16 vCPUs (Intel Xeon).", "HSE06 force constants in VASP (64 atoms): 1,302 s on 16 vCPUs (AMD EPYC).", "PBEsol relaxation in VASP, 2 runs (64 atoms): 58 to 76 s each on 16 vCPUs (AMD EPYC, Intel Xeon).", "PBEsol force constants in VASP (64 atoms): 232 s on 16 vCPUs (AMD EPYC)."]}